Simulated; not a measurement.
{"formula": "KYTiO4", "space_group": "Pbcm", "property": "electric field gradients and quadrupole couplings", "method": {"name": "r²SCAN", "program": "dft", "known_error": "In our tests on 74 crystals, 83 quadrupole couplings of various elements lay typically 10% from the measured ones, and within 25% four times in five, though small ones can be far off."}, "notes": ["The gradients are for atoms at rest. Vzz is the tensor's principal value of largest size. A coupling is the size of eQVzz/h, for the isotope's tabulated quadrupole moment Q (Stone, IAEA, INDC(NDS)-0833, 2021). A site's number counts its element's sites in the structure's order.", "The remaining notes are on the crystal's structure and ground state.", "The gap in r²SCAN is typically 20 to 30% too narrow, by our tests."], "values": {"sites": {"K": {"Vzz_1e21_V_per_m2": 1.37, "asymmetry": 0.1, "isotope": "39K", "quadrupole_coupling_size_MHz": 1.99, "highest_NQR_line_MHz": 0.997}, "Y": {"Vzz_1e21_V_per_m2": 9.67, "asymmetry": 0.56}, "Ti": {"Vzz_1e21_V_per_m2": -1.13, "asymmetry": 0.19, "Vzz_axis": "at 47° to its shortest bond (to O)", "isotope": "49Ti", "quadrupole_coupling_size_MHz": 6.74, "highest_NQR_line_MHz": 1.44}, "O1": {"Vzz_1e21_V_per_m2": 2.48, "asymmetry": 0.69, "isotope": "17O", "quadrupole_coupling_size_MHz": 1.53, "highest_NQR_line_MHz": 0.427}, "O2": {"Vzz_1e21_V_per_m2": 1.87, "asymmetry": 0.52, "isotope": "17O", "quadrupole_coupling_size_MHz": 1.16, "highest_NQR_line_MHz": 0.331}, "O3": {"Vzz_1e21_V_per_m2": -1.01, "asymmetry": 0.04, "isotope": "17O", "quadrupole_coupling_size_MHz": 0.625, "highest_NQR_line_MHz": 0.187}, "O4": {"Vzz_1e21_V_per_m2": 2.13, "asymmetry": 0.46, "isotope": "17O", "quadrupole_coupling_size_MHz": 1.32, "highest_NQR_line_MHz": 0.381}}}, "structure": {"cell": {"a": 12.873, "b": 5.46, "c": 5.357}, "sites": [["K", "4d", 0.0951, 0.0223, 0.25], ["Y", "4d", 0.3985, 0.0269, 0.25], ["Ti", "4d", 0.2549, 0.5075, 0.25], ["O", "4c", 0.272, 0.25, 0], ["O", "4c", 0.6995, 0.25, 0], ["O", "4d", 0.1198, 0.5345, 0.25], ["O", "4d", 0.4389, 0.4278, 0.25]], "relaxed_in": "r²SCAN", "starting_structure": "a guess, made by putting other elements into another crystal's structure, and relaxing or resizing it with learned potentials"}, "ground_state": {"method": "r²SCAN", "program": "dft", "energy_above_hull_meV_per_atom": 0, "magnetic_order": "none"}, "run_times": {"this_property": ["r²SCAN single point with electric field gradients (28 atoms, 100 k-points): 14 s on 16 vCPUs (Intel Xeon)."]}}